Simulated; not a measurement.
{"formula": "Co2GaAl", "space_group": "P4/mmm", "property": "Bader charges", "method": {"name": "r²SCAN, with Bader's analysis of the density", "program": "our DFT code", "known_error": "In our tests on over 100 crystals, our DFT code's and VASP's mean charges of an element differed by 0.01 e in the median, and by about 0.3 e at most, in perchlorates, where our DFT code's match a calculation with all the electrons."}, "notes": ["A Bader charge is not an oxidation state: in a salt it's usually smaller, and in an alloy it also counts how the atoms share the space.", "Our own script averages the atoms' charges, and gives any maximum of the density on a bond between two like atoms of a non-metal or metalloid to those atoms.", "Electrons between the atoms, as in an electride, count as an atom's unless the density has a maximum there.", "The remaining notes are on the crystal's structure and ground state.", "r²SCAN puts the magnetic metals Cr, Fe and Co too low in energy beside many of their compounds, so one that has been made can seem unstable, most of all where that element is among its competing phases.", "r²SCAN can give a metal moments that are too large, or that the real one lacks, and can choose the wrong order."], "values": {"mean_charges_e": {"Co": -1.1, "Ga": 0.2, "Al": 2.0}, "mean_basin_volumes_Å3": {"Co": 14.6, "Ga": 11.7, "Al": 5.1}}, "structure": {"cell": {"a": 3.973, "c": 2.919}, "sites": [["Co", "2e", 0, 0.5, 0.5], ["Ga", "1a", 0, 0, 0], ["Al", "1c", 0.5, 0.5, 0]], "relaxed_in": "r²SCAN", "starting_structure": "a calculated one from the Alexandria database"}, "ground_state": {"method": "r²SCAN", "program": "our DFT code", "energy_above_hull_meV_per_atom": 2, "magnetic_order": "antiferromagnetic"}, "run_times": {"this_property": ["Our DFT code, r²SCAN single point with Bader charges (4 atoms, 4,608 k-points, spin-polarised): 37 s on 16 vCPUs (AMD EPYC)."]}}